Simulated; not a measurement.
{"formula": "Ca2LaY", "space_group": "P4mm", "property": "magnetic ground state among collinear orders", "method": {"name": "r²SCAN", "program": "dft", "known_error": "On metals with no moment on V to Ni or in an f shell in our tests, it told rightly whether a magnet has a net moment or is an antiferromagnet in 4 of 7, gave moments to 7 of 18 that have no magnetic order, and made weak magnets' moments several times too large. Its competing phases and elements may have used any of our builds. Put on one zero, their energies agreed within 0.13 meV per atom in nine of ten, but about one magnetic run in fifty ended in another state."}, "notes": ["The moments are spins alone, and a site's is that within a sphere whose radius is about 0.4 of its atom's shortest bond.", "A label such as Ca1 counts that element's sites, in the structure's order.", "r²SCAN can give a metal moments that are too large, or that the real one lacks, and can choose the wrong order."], "caution": "Some of these results are doubtful; see the notes after them.", "values": {"magnetic_order": "ferromagnetic", "kind_of_order_is_decided_in_this_method": true, "net_moment_μB_per_formula_unit": 0.73, "magnetisation_T": 0.054, "site_moments_μB": {"Ca1": 0.04, "Ca2": -0.08, "La": 0.05, "Y": 0.43}, "spin_polarisation_at_fermi_level_percent": -42, "list_of_orders": [{"order": "parallel spins", "energy_meV_per_magnetic_atom": 0}, {"order": "spins opposed in half of the Y–Y pairs at 11.11 Å", "energy_meV_per_magnetic_atom": 17.9}, {"order": "spins opposed in all of the Y–Y pairs at 11.11 Å (0.3 μB on Y)", "energy_meV_per_magnetic_atom": 37}, {"order": "no moments", "energy_meV_per_magnetic_atom": 70}]}, "structure": {"cell": {"a": 3.765, "c": 11.112}, "sites": [["Ca", "1a", 0, 0, 0], ["Ca", "1b", 0.5, 0.5, 0.27], ["La", "1a", 0, 0, 0.5296], ["Y", "1b", 0.5, 0.5, 0.752]], "relaxed_in": "r²SCAN", "starting_structure": "a calculated one from the Alexandria database"}, "ground_state": {"method": "r²SCAN", "program": "dft", "energy_above_hull_meV_per_atom": 47}, "notes_on_the_results": {"notes": ["By their coarse meshes of k-points, the list's energies can be several meV off.", "The polarisation is averaged over about 0.1 eV, and is negative since it favours the minority spin.", "This is the lowest state found from eight collinear starts. The list's distances and energies, per Y, are from rougher runs with fewer k-points, on the structure relaxed from parallel spins. With the two compared states relaxed and with the full k-points, the best other state of short period (spins opposed in all of the pairs at 11.11 Å) lies 25 meV per Y higher. An order that turns over less often, as with two layers up and two down, or unevenly, as with one spin in four, lies closer to parallel spins, at +14.2 meV per Y with the full k-points, but isn't counted as the best other state.", "The best other state, which lay at +37 meV per Y in the rougher runs, has relaxed into a structure that differs from the ground state's by a strain of up to 3.1% and shifts of up to 0.03 Å. A start with parallel spins that is relaxed from there reaches no clearly lower form."]}}